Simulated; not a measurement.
{"formula": "Ba2LaGaTe5", "space_group": "Cmc2_1", "property": "band gap", "method": {"name": "HSE06, without phonons or spin–orbit coupling, but for the values that name the coupling", "program": "dft", "known_error": "In our tests on 150 semiconductors to which it gave 1 to 4 eV, HSE06 missed the measured gap by 0.3 eV on average, and was up to about 1 eV too narrow in ionic ones."}, "notes": ["The change that spin–orbit coupling makes to the gap is from HSE06 made self-consistent with it.", "In our tests on 16 gaps under 4 eV, HSE06 with the coupling was 0.2 eV narrower than measured on average, and it can be 1 eV narrower in an ionic crystal."], "structure": {"cell": {"a": 4.549, "b": 20.348, "c": 14.267}, "sites": [["Ba", "4a", 0, 0.1207, 0], ["Ba", "4a", 0, 0.1217, 0.3529], ["La", "4a", 0, 0.1999, 0.6594], ["Ga", "4a", 0, 0.4419, 0.2668], ["Te", "4a", 0, 0.0352, 0.6628], ["Te", "4a", 0, 0.2993, 0.0061], ["Te", "4a", 0, 0.3155, 0.322], ["Te", "4a", 0, 0.353, 0.6761], ["Te", "4a", 0, 0.4979, 0.9257]], "relaxed_in": "r²SCAN+rVV10", "starting_structure": "a calculated one from the Alexandria database"}, "values": {"band_gap_eV": 1.02, "gap_type": "direct", "valence_top_at": "Γ", "conduction_bottom_at": "Γ", "least_direct_gap_eV": 1.02, "band_gap_with_spin_orbit_eV": 0.78, "least_direct_gap_with_spin_orbit_eV": 0.78}, "ground_state": {"method": "r²SCAN+rVV10", "program": "dft", "energy_above_hull_meV_per_atom": 13, "band_gap_eV": 0.65, "band_gap_with_spin_orbit_eV": 0.44, "magnetic_order": "none"}, "run_times": {"this_property": ["HSE06 single point with band energies (18 atoms, 24 k-points, bands at 3 k-points): 48 s on 32 vCPUs (AMD EPYC).", "HSE06 single point (18 atoms, 10 k-points): 19 s on 32 vCPUs (AMD EPYC).", "HSE06+SOC single point (18 atoms, 10 k-points): 2.5 min on 32 vCPUs (AMD EPYC).", "Together these used 1.9 vCPU-hours."]}}